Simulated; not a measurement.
{"formula": "Zn2GeSiAs4", "space_group": "I-4", "property": "surface energy and band edges", "of": {"face": "(0 0 1)", "terminations": ["2 As, with ZnSi at 1.35 Å beneath it as cut", "ZnGe, with 2 As at 1.41 Å beneath it as cut"]}, "method": {"name": "r²SCAN on a slab", "program": "dft"}, "notes": ["The cut breaks 6.3 Ge–As (2.44 Å) and 6.3 Zn–As (2.45 Å) bonds per nm², for the two new faces together.", "The slab's two sides differ, so its energy and stress are their means, and any pair of numbers is in the order of the terminations.", "The slab is bare and stoichiometric. A learned potential (PET-OMat) chose its cut."], "caution": "Some of these results are doubtful; see the notes after them.", "values": {"mean_surface_energy_J_per_m2": null, "ionisation_energy_eV": null, "electron_affinity_eV": null}, "structure": {"cell": {"a": 5.64, "c": 11.061}, "sites": [["Zn", "2a", 0, 0, 0], ["Zn", "2c", 0, 0.5, 0.25], ["Ge", "2b", 0, 0, 0.5], ["Si", "2d", 0, 0.5, 0.75], ["As", "8g", 0.243, 0.2559, 0.6276]], "relaxed_in": "r²SCAN", "starting_structure": "a calculated one from the Open Quantum Materials Database", "slab": {"atoms": 64, "thickness_A": 22.1, "surface_cell": {"a": 7.98, "b": 7.98, "gamma": 90.0}}}, "ground_state": {"method": "r²SCAN", "program": "dft", "energy_above_hull_meV_per_atom": 0, "magnetic_order": "none"}, "notes_on_the_results": {"notes": ["As cut, the slab has an electric field inside, from a polar cut or from charge that passes between its sides, and it wasn't relaxed. Another termination of this face needn't have one. Such a field tilts a slab's levels, and makes its energy depend on its thickness. So its figures are unreliable, and none is given as a value.", "The remaining notes are on the crystal's structure and ground state.", "At its size, the gap in r²SCAN is typically 20 to 40% too narrow, by our tests, and can be under half the real one."], "on_the_method": {"known_error": "None applies, since it gives no value."}}, "run_times": {"this_property": ["The learned potential PET-OMat, first guess at the structure, which DFT may not use (8 atoms): 10 s on 4 vCPUs (AMD EPYC).", "The learned potential PET-OMat, screening and relaxations of candidate slabs, 3 runs (at most 128 atoms): from 56 s (1 face) to 3.6 min (14 faces) on 16 vCPUs (AMD EPYC), summing to 5.7 min.", "r²SCAN single point, 29 runs: from 16 s (16 atoms, 112 k-points) to 2.8 min (64 atoms, 49 k-points, cell with vacuum) on 16 vCPUs (AMD EPYC), summing to 29 min.", "r²SCAN single point, 6 runs: from 11 s (8 atoms, 63 k-points) to 38 s (24 atoms, 9 k-points, cell with vacuum) on 4 vCPUs (AMD EPYC), summing to 1.9 min.", "r²SCAN relaxation in a fixed cell, 9 runs (cell with vacuum): from 23 s (24 atoms, 9 k-points, 6 steps) to 88 s (32 atoms, 42 k-points, 5 steps) on 16 vCPUs (AMD EPYC), summing to 8.9 min.", "r²SCAN single point with band energies, 3 runs (cell with vacuum): from 91 s (40 atoms, 25 k-points, bands at 20 k-points) to 3.2 min (64 atoms, 15 k-points, bands at 22 k-points) on 16 vCPUs (AMD EPYC), summing to 6.4 min.", "r²SCAN single point with band energies, 2 runs (8 atoms, bands at 1 k-point): 10 s (4×4×4 k-mesh) and 11 s (5×5×5 k-mesh) on 4 vCPUs (AMD EPYC).", "HSE06 single point with band energies (8 atoms, 5×5×5 k-mesh, bands at 2 k-points): 30 s on 16 vCPUs (AMD EPYC).", "HSE06 single point, 4 runs (cell with vacuum): from 10 min (24 atoms, 9 k-points) to 1.8 h (48 atoms, 9 k-points) on 16 vCPUs (AMD EPYC), summing to 2.6 h.", "Together these used 55 vCPU-hours.", "These runs were for 6 cuts of its faces together."]}}